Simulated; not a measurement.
{"formula": "NiRh2Pd2", "space_group": "P-3m1", "property": "optical response and colour of a metal", "method": {"name": "r²SCAN", "program": "dft", "known_error": "In our tests on 21 metals, its reflectance near 633 nm missed the measured one by 4 percentage points in the median, but by 19 to 28 in copper, TiN and AuAl₂, and in an earlier test by 38 in VN."}, "notes": ["The spectrum is that of independent particles, without local fields or spin–orbit coupling. The free electrons' damping isn't calculated, but taken as 0.1 eV. The transitions between bands are smeared by 0.1 eV, and their lifetimes, which would smooth peaks and dips, are left out.", "A reflectance is a flat surface's at normal incidence, and the colour is that of its mirror reflection in daylight. They and ε are means over polarisations. The film is free-standing and has that mean ε, and the sunlight is AM1.5G. The sphere is far smaller than the wavelength, and a value for a range is a mean over photon energy.", "These are the figures of the magnetic order that is given, and can change much with that order. The plasma energy and colour can be far off if the moments are false.", "The lowest plasmon is taken as the first energy at which ε₁ rises through zero with an ε₂ under 2, or under 5 if that zero is sharp. The strongest peak of energy loss can lie far higher. Over 8 eV ε₁ often grazes zero, so the plasmon can be many eV wide, and another zero could have counted. Its energy hasn't been tested against measurement.", "The remaining notes are on the crystal's structure and ground state.", "r²SCAN can give a metal moments that are too large, or that the real one lacks, and can choose the wrong order."], "caution": "The crystal's structure or ground state is in some doubt; see the notes after the results.", "structure": {"cell": {"a": 2.713, "c": 10.888}, "sites": [["Ni", "1a", 0, 0, 0], ["Rh", "2d", "1/3", "2/3", 0.4011], ["Pd", "2d", "1/3", "2/3", 0.8099]], "relaxed_in": "r²SCAN", "starting_structure": "a calculated one from the Alexandria database"}, "values": {"unscreened_plasma_energy_of_free_electrons_eV": 6.11, "least_unscreened_plasma_energy_over_polarisations_eV": 4.7, "polarisation_of_plasmon_and_onset": "across c", "lowest_plasmon_eV": 8.66, "interband_onset_eV": null, "reflectance_percent": {"450 nm": 69, "550 nm": 74, "633 nm": 71, "650 nm": 70}, "permittivity_at_633_nm": {"ε1": -16, "ε2": 32}, "interband_ε2": {"0.5 eV": 127, "0.75 eV": 74, "1 eV": 55, "1.25 eV": 44, "1.5 eV": 40, "2 eV": 31, "3 eV": 14, "5 eV": 4.9}, "plasmonic_quality_−ε1/ε2_at_633_nm": 0.49, "colour_CIELAB": {"L*": 88, "a*": -2, "b*": 3, "C*": 4}, "sunlight_absorbed_by_an_opaque_piece_percent": 25, "daylight_through_a_10_nm_film_percent": 14, "width_of_hyperbolic_range_eV": 0.0, "absorption_of_a_small_sphere_in_water_um2_per_um3": {"400 to 700 nm": 10, "700 to 1350 nm": 2.8}, "mean_interband_ε2_from_800_to_2500_nm": 62}, "ground_state": {"method": "r²SCAN", "program": "dft", "energy_above_hull_meV_per_atom": 79, "magnetic_order": "ferromagnetic", "kind_of_order_is_decided_in_this_method": false}, "notes_on_the_results": {"notes": ["The free electrons' plasma energy is 6.11 eV (6.7 across c and 4.7 along c). The plasmon is given for light polarised across c, where the crystal conducts best. With the transitions between bands, the lowest plasmon lies at 8.66 eV, where that polarisation's ε₁ rises through zero and ε₂, with the free electrons' part, is 1.7.", "For light polarised across c, the ε₂ of the transitions between bands is already over 1 at 0.3 eV, the lowest energy that is looked at, so no onset is given. A clear window, in which it stays under 1 just above the plasmon, is looked for only where the plasmon lies under 5 eV.", "The absorption of a small sphere of it in water has no strong, clear peak between 0.5 and 5 eV, but rises to 106 μm² per μm³ by 5 eV. The sphere's plasmon needs ε₁ near −3.5 and a small ε₂.", "The remaining notes are on the crystal's structure and ground state.", "The magnetic order is undecided, since the lowest states are too close to rank with confidence.", "The ground state leaves out spin–orbit coupling, which is strong on Rh, and can change or remove the moments, and with them the order and any gap."]}, "run_times": {"this_property": ["r²SCAN single point with independent-particle optics (5 atoms, 1,800 k-points, 98 bands, k·p interpolation between the k-points, spin-polarised): 4.7 min on 4 vCPUs (Intel Xeon)."]}}